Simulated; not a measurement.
{"material": "amorphous SiO₂/largely crystalline HfO₂ with an oxide layer of Ag", "family": "dipole layers between amorphous silica and largely crystalline hafnia", "design": {"dopant": "Ag", "codopant": null, "share": 50}, "added_cations_1e14_per_cm2": {"Ag": 7.26}, "method": "Learned potentials made this structure. NEP89 quenched the two films, and PET-MAD relaxed them, and then, with every mass set to 25 u, melted the middle of the stack at 5000 K, held it at 3200 K for 4.5 ps, cooled it to 1400 K in 9 ps and then to 100 K, and relaxed it. r²SCAN at 500 eV (PAW, Γ point, dipole correction) then relaxed it for up to 12 steps, towards 0.12 eV/Å. Atoms tagged 0 stayed where the potentials put them, and those tagged 2 moved as one body. The undoped stacks' and crystalline oxides' values were calculated beforehand in the DFT code, with the same PAW files. A threshold shift is the vacuum step of a blank, which is the same stack with a layer of HfO₂, less this stack's.", "check_against_measurements": "This method missed its check: for six elements, differences between mean shifts were 0.32 V off, where 0.25 was allowed and predicting no change gives 0.44. That supports a large change's direction, and not its size. The other quantities are unchecked. No measured shift was compared for Ag.", "limits": "There is no silicon channel, gate metal or fixed charge, and the layer was put at the interface by hand. The potentials have no explicit long-range electrostatics. PET-MAD's energies favour large dipoles more than r²SCAN's do, so it probably exaggerates differences between layers. The slab's free faces can set its gap. The melt's height is fixed by an assumed volume for each oxide, which the added thickness mostly repeats.", "note": "This is one small glass. Its step scatters from glass to glass by 0.6 to 1.2 V, depending on the layer, so only the mean of many is a prediction. A state's shares are as the DFT code divides it among the atoms, and another division would give other shares.", "zero_of_the_shifts": "The blank only adds HfO₂ to HfO₂, which should shift nothing, yet its vacuum step lies 0.26 ± 0.05 V from that of the stack with no layer, for an unknown cause. So the zero of these shifts is unsure by about that much, and those from the blank were mostly more negative than the measured ones.", "threshold_shift_of_all_cells_V": {"mean": -0.943, "standard_error": 0.082, "cells": 121, "mean_from_the_stack_with_no_layer": -0.669}, "r2SCAN": {"vacuum_step_hafnia_less_silica_eV": -0.724, "slab_gap_eV": 1.939, "highest_filled_state_shares": {"O": 0.4, "Si": 0.01, "Hf": 0.02, "Ag": 0.57}, "lowest_empty_state_shares": {"O": 0.4, "Si": 0.03, "Hf": 0.05, "Ag": 0.53}, "threshold_shift_V": -1.117, "largest_force_left_eV_per_angstrom": 0.094, "dopants": {"Ag": {"effective_coordination_number": 2.63, "oxygen_bond_angstrom": 2.243, "share_of_its_oxygens_on_Si": 0.47, "share_of_its_oxygens_on_Hf": 0.67}}, "Si_O_Si_bridges": 44, "oxygens_on_one_Si": 8, "O_O_bonds": 0}, "structure_from_the_learned_potentials": {"cell_angstrom": [10.5, 10.5, 29.0], "elements": "O Si O Si O O Si Si O Si O Si O O O O Si O O O O Si Si O O O Si O O O O O Si O O O O Si O O O O Si O O Si Si Si O O O Si O O Si O O O O O O Si Si O O O O O Si Si Si Si O Hf O O Hf O O O Hf Hf O O O Hf O Hf O Hf O O Hf O O O O Hf O O O O O Hf Hf O O Hf Hf O O Hf Hf O Hf O O Hf O O O O O O O O Hf O Hf O Hf O O O O O O Hf O O O Hf Hf Hf O Ag Ag Ag Ag Ag Ag O O Ag O Ag", "tags": "001110000111110001010111100110010101011101101011111100110110000000000011112222222112121111212222121111112121222222222121111222211122121211112111111111111111", "positions_angstrom": [[10.264, 2.8, 5.642], [2.263, 7.018, 7.187], [4.366, 6.89, 10.879], [7.241, 1.108, 13.703], [2.269, 7.833, 11.394], [3.798, 2.827, 8.432], [10.419, 5.594, 7.682], [8.931, 3.667, 6.151], [3.517, 6.931, 6.184], [3.816, 7.926, 12.032], [6.352, 2.078, 9.279], [4.795, 2.434, 9.711], [8.177, 4.391, 11.908], [6.762, 10.42, 10.801], [2.628, 7.058, 8.767], [5.298, 7.05, 8.008], [6.586, 6.3, 8.6], [1.557, 0.735, 13.015], [7.691, 7.498, 8.665], [8.927, 6.568, 10.821], [1.378, 5.684, 7.004], [0.957, 1.663, 11.853], [5.348, 0.17, 11.585], [8.987, 2.658, 10.122], [0.182, 0.732, 10.745], [4.754, 1.205, 6.49], [3.985, 2.627, 6.827], [8.62, 0.356, 8.925], [2.091, 2.64, 11.203], [5.816, 10.239, 8.461], [1.142, 0.468, 6.273], [4.5, 9.361, 11.894], [9.658, 3.0, 8.713], [3.441, 4.059, 13.049], [2.437, 2.69, 6.279], [1.22, 5.923, 18.075], [10.167, 6.987, 8.459], [7.575, 5.81, 11.34], [4.518, 3.669, 10.713], [5.733, 0.75, 13.084], [7.506, 3.908, 5.365], [3.856, 7.436, 13.542], [7.0, 0.534, 9.291], [3.308, 9.922, 7.583], [10.31, 2.761, 12.376], [5.055, 7.336, 6.42], [10.145, 10.3, 9.542], [9.081, 7.502, 9.526], [6.641, 5.551, 10.029], [7.9, 1.896, 12.46], [9.607, 8.895, 10.125], [4.031, 7.387, 15.169], [1.452, 8.335, 6.679], [1.031, 9.946, 8.679], [2.828, 6.677, 10.313], [4.424, 1.128, 10.657], [5.306, 8.948, 6.197], [2.354, 5.188, 10.733], [6.784, 6.622, 12.435], [5.923, 6.235, 5.555], [10.247, 4.506, 8.865], [1.723, 9.815, 7.257], [6.281, 4.722, 6.126], [6.855, 5.044, 7.616], [4.933, 3.802, 6.198], [8.547, 2.899, 7.534], [9.44, 5.187, 6.461], [0.447, 2.175, 8.127], [0.943, 2.064, 6.558], [4.836, 10.209, 7.155], [3.078, 3.92, 11.482], [8.838, 2.946, 11.699], [0.857, 4.713, 15.415], [7.114, 5.865, 16.243], [0.53, 6.418, 23.572], [0.525, 8.86, 23.633], [9.28, 2.472, 23.21], [2.276, 6.467, 21.613], [4.026, 6.417, 23.57], [2.277, 1.219, 21.629], [2.276, 7.713, 23.202], [8.958, 9.158, 15.652], [7.793, 10.478, 16.81], [9.276, 9.192, 21.82], [0.177, 0.383, 19.835], [5.779, 2.472, 23.211], [5.506, 0.738, 17.419], [5.785, 0.522, 19.522], [7.603, 5.1, 14.619], [2.154, 4.498, 19.039], [5.774, 6.471, 21.612], [5.719, 8.878, 18.718], [0.529, 5.054, 22.095], [2.277, 3.937, 21.814], [7.528, 8.86, 23.635], [0.528, 3.616, 23.63], [7.662, 10.397, 19.976], [9.277, 7.715, 23.203], [8.121, 10.254, 14.03], [6.176, 2.47, 19.036], [7.399, 7.995, 16.075], [4.513, 8.861, 15.668], [4.043, 10.398, 20.052], [5.998, 9.347, 16.85], [4.027, 10.306, 22.111], [0.087, 7.857, 19.613], [9.28, 6.467, 21.616], [9.55, 6.23, 19.251], [7.528, 10.308, 22.113], [5.779, 3.942, 21.816], [7.528, 1.174, 23.588], [2.278, 2.469, 23.211], [0.527, 10.306, 22.112], [9.281, 3.938, 21.812], [7.531, 5.054, 22.092], [0.531, 1.172, 23.588], [4.025, 8.858, 23.631], [9.492, 9.382, 19.126], [4.028, 1.172, 23.587], [5.786, 6.159, 18.127], [6.619, 3.957, 16.959], [10.084, 9.266, 17.254], [8.904, 2.317, 18.202], [5.778, 9.196, 21.824], [7.531, 3.616, 23.626], [5.778, 1.223, 21.629], [5.776, 7.714, 23.202], [2.568, 7.03, 15.766], [6.373, 7.144, 19.682], [10.3, 7.841, 14.889], [4.027, 5.053, 22.094], [2.276, 9.192, 21.82], [0.203, 4.579, 19.999], [9.278, 1.218, 21.63], [9.138, 6.034, 17.222], [7.526, 6.419, 23.566], [8.121, 7.81, 19.18], [10.049, 2.324, 19.786], [3.556, 3.94, 17.616], [1.262, 2.677, 18.789], [4.027, 3.615, 23.627], [7.157, 1.974, 17.075], [0.702, 6.484, 16.188], [5.287, 4.214, 18.532], [7.582, 5.397, 19.958], [3.22, 4.261, 15.342], [3.481, 1.78, 13.706], [7.546, 8.452, 12.989], [2.6, 1.062, 19.112], [0.84, 9.293, 13.619], [9.575, 4.481, 14.192], [5.174, 6.298, 15.53], [3.96, 4.906, 19.962], [5.588, 4.815, 13.492], [7.078, 1.955, 15.052], [10.178, 3.48, 16.785]]}, "structure_after_r2SCAN": {"cell_angstrom": [10.5, 10.5, 29.0], "elements": "O Si O Si O O Si Si O Si O Si O O O O Si O O O O Si Si O O O Si O O O O O Si O O O O Si O O O O Si O O Si Si Si O O O Si O O Si O O O O O O Si Si O O O O O Si Si Si Si O Hf O O Hf O O O Hf Hf O O O Hf O Hf O Hf O O Hf O O O O Hf O O O O O Hf Hf O O Hf Hf O O Hf Hf O Hf O O Hf O O O O O O O O Hf O Hf O Hf O O O O O O Hf O O O Hf Hf Hf O Ag Ag Ag Ag Ag Ag O O Ag O Ag", "tags": "001110000111110001010111100110010101011101101011111100110110000000000011112222222112121111212222121111112121222222222121111222211122121211112111111111111111", "positions_angstrom": [[10.264, 2.8, 5.642], [2.263, 7.018, 7.187], [4.235, 6.892, 10.987], [6.968, 1.342, 13.669], [2.108, 7.889, 11.261], [3.798, 2.827, 8.432], [10.419, 5.594, 7.682], [8.931, 3.667, 6.151], [3.517, 6.931, 6.184], [3.589, 8.013, 12.012], [6.309, 2.091, 9.335], [4.74, 2.445, 9.732], [8.14, 4.48, 11.955], [6.649, 10.433, 10.836], [2.628, 7.058, 8.767], [5.298, 7.05, 8.008], [6.586, 6.3, 8.6], [1.455, 0.817, 13.101], [7.691, 7.498, 8.665], [8.922, 6.562, 10.801], [1.378, 5.684, 7.004], [0.861, 1.691, 11.898], [5.202, 0.206, 11.556], [8.957, 2.718, 10.127], [0.161, 0.737, 10.76], [4.754, 1.205, 6.49], [3.985, 2.627, 6.827], [8.588, 0.378, 8.985], [1.996, 2.652, 11.238], [5.816, 10.239, 8.461], [1.142, 0.468, 6.273], [4.369, 9.398, 11.891], [9.658, 3.0, 8.713], [3.274, 4.155, 13.054], [2.437, 2.69, 6.279], [0.726, 6.351, 18.098], [10.167, 6.987, 8.459], [7.538, 5.884, 11.341], [4.43, 3.652, 10.76], [5.5, 0.91, 13.016], [7.506, 3.908, 5.365], [3.431, 7.611, 13.534], [6.959, 0.547, 9.336], [3.308, 9.922, 7.583], [10.191, 2.748, 12.409], [5.055, 7.336, 6.42], [10.141, 10.302, 9.557], [9.082, 7.505, 9.521], [6.6, 5.575, 10.039], [7.703, 2.03, 12.412], [9.598, 8.897, 10.116], [3.583, 7.648, 15.156], [1.452, 8.335, 6.679], [1.031, 9.946, 8.679], [2.738, 6.676, 10.314], [4.292, 1.106, 10.568], [5.306, 8.948, 6.197], [2.26, 5.181, 10.687], [6.754, 6.777, 12.37], [5.923, 6.235, 5.555], [10.247, 4.506, 8.865], [1.723, 9.815, 7.257], [6.281, 4.722, 6.126], [6.855, 5.044, 7.616], [4.933, 3.802, 6.198], [8.547, 2.899, 7.534], [9.44, 5.187, 6.461], [0.447, 2.175, 8.127], [0.943, 2.064, 6.558], [4.836, 10.209, 7.155], [2.973, 3.938, 11.488], [8.755, 3.012, 11.703], [0.475, 4.961, 15.434], [6.655, 6.18, 16.25], [-0.047, 6.852, 23.546], [-0.053, 9.294, 23.607], [8.702, 2.906, 23.185], [1.698, 6.902, 21.587], [3.448, 6.851, 23.544], [1.699, 1.654, 21.603], [1.698, 8.148, 23.176], [8.48, 9.446, 15.736], [7.263, 10.807, 16.796], [8.699, 9.626, 21.794], [-0.393, 0.801, 19.844], [5.201, 2.906, 23.185], [4.978, 1.093, 17.332], [5.202, 0.896, 19.47], [7.208, 5.416, 14.645], [1.605, 4.902, 19.056], [5.196, 6.906, 21.586], [5.152, 9.261, 18.693], [-0.048, 5.489, 22.069], [1.699, 4.372, 21.788], [6.95, 9.294, 23.609], [-0.05, 4.051, 23.604], [7.085, 10.82, 19.955], [8.699, 8.15, 23.178], [7.824, 10.497, 14.061], [5.586, 2.837, 18.97], [6.878, 8.315, 16.09], [4.043, 9.15, 15.597], [3.461, 10.803, 20.022], [5.477, 9.681, 16.821], [3.449, 10.741, 22.085], [-0.486, 8.279, 19.621], [8.702, 6.902, 21.59], [8.989, 6.656, 19.249], [6.951, 10.742, 22.088], [5.201, 4.377, 21.79], [6.951, 1.609, 23.562], [1.7, 2.904, 23.185], [-0.051, 10.741, 22.086], [8.703, 4.372, 21.786], [6.953, 5.488, 22.067], [-0.047, 1.607, 23.562], [3.448, 9.292, 23.606], [8.91, 9.798, 19.15], [3.451, 1.606, 23.561], [5.278, 6.508, 18.088], [6.055, 4.284, 16.901], [9.585, 9.731, 17.31], [8.351, 2.677, 18.168], [5.201, 9.63, 21.798], [6.953, 4.051, 23.6], [5.2, 1.658, 21.603], [5.199, 8.148, 23.176], [2.113, 7.328, 15.746], [5.8, 7.52, 19.637], [9.843, 8.141, 14.98], [3.449, 5.488, 22.068], [1.698, 9.627, 21.794], [-0.362, 5.001, 19.974], [8.7, 1.653, 21.604], [8.637, 6.392, 17.228], [6.948, 6.854, 23.54], [7.547, 8.215, 19.129], [9.476, 2.733, 19.771], [2.961, 4.318, 17.587], [0.688, 3.091, 18.788], [3.449, 4.049, 23.601], [6.632, 2.314, 17.012], [0.277, 6.737, 16.188], [4.711, 4.574, 18.465], [7.027, 5.812, 19.945], [2.882, 4.405, 15.284], [3.35, 1.87, 13.84], [7.41, 8.64, 12.96], [2.023, 1.454, 19.066], [0.55, 9.584, 13.918], [9.197, 4.881, 14.19], [4.714, 6.566, 15.528], [3.432, 5.306, 19.923], [5.338, 5.017, 13.486], [6.712, 2.251, 14.967], [9.722, 3.696, 16.706]]}, "run_times": ["melt and quench of 2 cells with the learned potential PET-MAD, 64 runs (156 atoms): 2,082 to 5,046 s each on 4 vCPUs (AMD EPYC, Intel Xeon).", "r²SCAN relaxation, 124 runs (156 atoms): 103 to 966 s each on 16 vCPUs (AMD EPYC, Intel Xeon).", "HSE06 single point, 4 runs (156 atoms): 426 to 676 s each on 16 vCPUs (AMD EPYC, Intel Xeon)."]}